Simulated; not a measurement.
{"formula": "TlGa3Cl8", "space_group": "C2/m", "property": "spin–orbit splittings at the band edges", "method": {"name": "r²SCAN with spin–orbit coupling", "program": "dft", "known_error": "In our tests on 11 semiconductors with no atom heavier than tellurium, r²SCAN's split-off energies were typically 5% under the measured ones (in Carrier and Wei, arXiv:cond-mat/0403409), while its gaps are usually too narrow, and its spin splittings have had only one test against measurement (Sakano et al., arXiv:1205.3005)."}, "notes": ["The bands, and so the gap, were made self-consistent with spin–orbit coupling, with no atom moved.", "The crystal has an inversion, which with time reversal keeps every level twofold, so no band's spins are split.", "Coordinates of k are in the reciprocal axes of the conventional cell.", "The remaining notes are on the crystal's structure and ground state.", "Without spin–orbit coupling, the gap in r²SCAN+rVV10 of a halide of Tl or Pb is typically about 10% too narrow.", "With spin–orbit coupling a gap in r²SCAN+rVV10 is usually too narrow, so it needn't be nearer the real one than the gap without."], "caution": "The crystal's structure or ground state is in some doubt; see the notes after the results.", "values": {"r²SCAN_gap_without_the_coupling_eV": 4.13, "r²SCAN_gap_with_the_coupling_eV": 4.01, "valence_top_at": "near k = (0, 0.28, 0)", "conduction_bottom_at": "near k = (0.27, 0.01, 0.02)", "valence_spin_splitting_meV": 0, "valence_spin_splitting_coefficient_α_eV_Å": 0, "conduction_spin_splitting_meV": 0, "conduction_spin_splitting_coefficient_α_eV_Å": 0}, "structure": {"cell": {"a": 9.829, "b": 7.1, "c": 10.033, "beta": 92.61}, "sites": [["Tl", "2a", 0, 0, 0], ["Ga", "2c", 0, 0, 0.5], ["Ga", "4i", 0.4312, 0, 0.7421], ["Cl", "4i", 0.3097, 0, 0.5554], ["Cl", "4i", 0.3251, 0, 0.9283], ["Cl", "8j", 0.0625, 0.2502, 0.7426]], "relaxed_in": "r²SCAN+rVV10", "starting_structure": "a calculated one from the Alexandria database"}, "ground_state": {"method": "r²SCAN+rVV10", "program": "dft", "energy_above_hull_meV_per_atom": 44, "magnetic_order": "none"}, "notes_on_the_results": {"notes": ["Without the coupling, neither edge is a threefold level that lies clear of the other bands, so no split-off energy is given.", "The remaining notes are on the crystal's structure and ground state.", "The crystal's relaxation moved far from the starting structure."]}, "run_times": {"this_property": ["r²SCAN single point, 2 runs (12 atoms): 9 s (30 k-points) and 15 s (108 k-points) on 4 vCPUs (Intel Xeon).", "r²SCAN single point with band energies (12 atoms, 30 k-points, bands at 73 k-points): 5 s on 16 vCPUs (AMD EPYC).", "r²SCAN single point with band energies, 3 runs (12 atoms, 30 k-points): from 9 s (bands at 10 k-points) to 14 s (bands at 19 k-points) on 4 vCPUs (Intel Xeon), summing to 36 s.", "r²SCAN+SOC single point with band energies (12 atoms, 30 k-points, with a search for the band edges over many further k-points): 18 s on 16 vCPUs (Intel Xeon).", "Together these used 10 vCPU-minutes."]}}